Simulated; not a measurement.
{"formula": "WMoSe4", "space_group": "Cmm2", "property": "Seebeck coefficient against doping and temperature", "of": {"carriers": "electrons"}, "method": {"name": "Boltzmann equation at a constant relaxation time, on r²SCAN's bands with spin–orbit coupling and without rVV10", "program": "The DFT code and BoltzTraP2 26.3.1"}, "notes": ["BoltzTraP2 interpolated the bands from 310 k-points that symmetry leaves distinct, and misses further points near the edges by about 1 meV.", "Each mass is that of one parabolic band with as many electrons and the same conductivity or Seebeck coefficient. Those are of the electrons alone, and count the undoped crystal's own among them.", "The values without an axis are for grains of all orientations side by side.", "While one sign of carrier conducts, the coefficient depends on how the relaxation time changes with energy, and not on its length. The second set of values has scattering in proportion to the density of states, which in doped crystals missed measurements by more, nearly always falling short, and sometimes had the wrong sign.", "Doping only moves the Fermi level in the static crystal's bands, which is crude at 10²¹ per cm³. Phonon drag and polarons are left out, and whether the crystal can be so doped or so heated isn't calculated."], "caution": "Some of these results are doubtful; see the notes after them.", "structure": {"cell": {"a": 3.311, "b": 13.329, "c": 5.713}, "sites": [["W", "2a", 0, 0, 0], ["Mo", "2b", 0, 0.5, 0.4978], ["Se", "4e", 0, 0.1247, 0.3323], ["Se", "4e", 0, 0.3756, 0.8327]], "relaxed_in": "r²SCAN+rVV10", "starting_structure": "a calculated one from the Open Quantum Materials Database"}, "values": {"net_doping_per_cm3": [1e+18, 1e+19, 1e+20, 1e+21], "seebeck_coefficient_microvolt_per_K": {"300 K": [-550, -354, -176, -76], "600 K": [-673, -476, -286, -134], "900 K": [-663, -544, -350, -174]}, "seebeck_coefficient_with_scattering_by_density_of_states_microvolt_per_K": {"300 K": [-472, -278, -110, -19], "600 K": [-577, -380, -191, -55], "900 K": [-490, -445, -254, -92]}, "seebeck_coefficient_by_axis_microvolt_per_K": {"a": {"300 K": [-544, -349, -173, -78], "600 K": [-672, -474, -285, -134], "900 K": [-648, -543, -350, -173]}, "b": {"300 K": [-542, -347, -169, -65], "600 K": [-660, -462, -272, -125], "900 K": [-669, -534, -340, -169]}, "c": {"300 K": [-567, -371, -189, -85], "600 K": [-691, -493, -301, -140], "900 K": [-670, -556, -361, -178]}}, "conductivity_over_relaxation_time_1e18_per_ohm_m_s": {"300 K": [0.037, 0.38, 3.7, 33], "600 K": [0.035, 0.35, 3.5, 31], "900 K": [0.034, 0.31, 3.1, 28]}, "conductivity_over_relaxation_time_by_axis_1e18_per_ohm_m_s": {"a": {"300 K": [0.038, 0.38, 3.7, 33], "600 K": [0.035, 0.35, 3.4, 31], "900 K": [0.034, 0.31, 3.0, 28]}, "b": {"300 K": [0.044, 0.44, 4.3, 32], "600 K": [0.038, 0.38, 3.7, 30], "900 K": [0.035, 0.32, 3.1, 27]}, "c": {"300 K": [0.03, 0.3, 3.2, 35], "600 K": [0.033, 0.33, 3.3, 33], "900 K": [0.034, 0.31, 3.1, 30]}}, "undoped_seebeck_coefficient_microvolt_per_K": {"600 K": -125, "900 K": -71}, "undoped_seebeck_coefficient_with_scattering_by_density_of_states_microvolt_per_K": {"600 K": 280, "900 K": 241}, "undoped_seebeck_coefficient_by_axis_microvolt_per_K": {"a": {"600 K": -33, "900 K": 2}, "b": {"600 K": -234, "900 K": -174}, "c": {"600 K": -115, "900 K": -54}}, "undoped_conductivity_over_relaxation_time_1e18_per_ohm_m_s": {"600 K": 0.00023, "900 K": 0.014}, "undoped_conductivity_over_relaxation_time_by_axis_1e18_per_ohm_m_s": {"a": {"600 K": 0.00024, "900 K": 0.015}, "b": {"600 K": 0.00023, "900 K": 0.013}, "c": {"600 K": 0.00021, "900 K": 0.015}}, "undoped_carriers_of_each_sign_per_cm3": {"600 K": 3500000000000000.0, "900 K": 2.4e+17}, "fermi_level_above_the_conduction_band_bottom_eV": {"300 K": [-0.09, -0.03, 0.04, 0.19], "600 K": [-0.26, -0.14, -0.01, 0.16], "900 K": [-0.45, -0.27, -0.09, 0.13]}, "conductivity_mass_in_electron_masses": {"300 K": [0.75, 0.75, 0.75, 0.85], "600 K": [0.8, 0.81, 0.82, 0.91], "900 K": [0.9, 0.9, 0.91, 1.0]}, "seebeck_mass_in_electron_masses": {"300 K": [1.5, 1.6, 1.7, 2.6], "600 K": [2.0, 2.0, 2.1, 2.6], "900 K": [2.3, 2.3, 2.3, 2.5]}, "highest_power_factor_over_relaxation_time_1e10_W_per_m_K2_s": {"300 K": 19, "600 K": 55, "900 K": 85}, "doping_at_that_power_factor_per_cm3": {"300 K": 1e+21, "600 K": 1e+21, "900 K": 1e+21}, "seebeck_coefficient_at_that_power_factor_microvolt_per_K": {"300 K": -76, "600 K": -134, "900 K": -174}, "with_a_coefficient_of_at_least_100_microvolt_per_K": {"highest_power_factor_over_relaxation_time_1e10_W_per_m_K2_s": {"300 K": 16}, "doping_at_that_power_factor_per_cm3": {"300 K": 4e+20}, "seebeck_coefficient_at_that_power_factor_microvolt_per_K": {"300 K": -101}}, "gap_of_these_bands_eV": 1.06}, "ground_state": {"method": "r²SCAN+rVV10", "program": "dft", "energy_above_hull_meV_per_atom": 6, "magnetic_order": "none"}, "notes_on_the_results": {"notes": ["The undoped crystal's own electrons and holes change the coefficient by 10 μV/K or more up to 10¹⁸ per cm³ at 900 K, and the second set's often at heavier doping and lower temperature too. Those values hang on the gap, and on giving electrons and holes the same relaxation time. r²SCAN usually makes a gap too narrow. HSE06 gives these bands a gap of 1.43 eV.", "The bands have a gap of 1.06 eV, against a gap of 1.10 eV without spin–orbit coupling.", "Within 0.3 eV of their bottom, the conduction bands have minima at a point near k = (0.21, 0.01, 0.47) (2 valleys, with one spin), at a point near k = (0.2, 0, 0.5) (2 valleys, with one spin, 0.02 eV higher), at a point near k = (0.38, 0.01, 0) (2 valleys, with one spin, 0.02 eV higher), at a point near k = (0.18, 0.01, 0.5) (2 valleys, with one spin, 0.08 eV higher) and further off at other points. Here k is in the reciprocal axes of the conventional cell. Valleys with a barrier of under 15 meV between them count as one. Where the coupling parts the spins, a valley that is named for a point may lie beside it.", "The undoped values hang on the gap, and the coefficient above all on the assumption that electrons and holes have the same relaxation time. At 600 and 900 K the two sets disagree even in its sign, so the bands alone don't settle it. At 600 K they hold only for a perfect crystal, since a real one's defects can outnumber so few carriers. At 600 K the coefficient can be tens of μV/K off, since the sums count no state over 18 kT from the Fermi level. At 300 K the gap is too wide for the sums to give them.", "The highest power factor is sought among the dopings of 10¹⁷ to 10²¹ per cm³ that give the coefficient the carriers' own sign, and leave the Fermi level within 0.5 eV of the gap. At 300, 600 and 900 K it is still rising at one of those limits. At 300 K its coefficient is under 100 μV/K in size, so the carriers' own conduction of heat would leave a poor thermoelectric.", "The remaining notes are on the crystal's structure and ground state.", "Another structure of this formula, one from the Materials Project in space group P-6m2, lies 5 meV per atom below the crystal.", "At its size, the gap in r²SCAN+rVV10 is typically 20 to 40% too narrow, by our tests, and can be under half the real one."], "on_the_method": {"known_error": "In our only tests with gaps over 1 eV in r²SCAN, on three oxides and TiCoSb, whose gaps reach 2.2 eV, it fell short of all 14 measured coefficients, typically by a third."}}, "run_times": {"this_property": ["r²SCAN single point, 2 runs (6 atoms): 8 s (80 k-points) and 12 s (360 k-points) on 4 vCPUs (AMD EPYC).", "r²SCAN single point with band energies, 3 runs (6 atoms, 80 k-points): from 9 s (bands at 10 k-points) to 15 s (bands at 100 k-points) on 4 vCPUs (AMD EPYC), summing to 34 s.", "r²SCAN+SOC single point with band energies, 3 runs (6 atoms, 80 k-points): from 13 s (bands at 46 k-points) to 57 s (bands at 224 k-points) on 16 vCPUs (AMD EPYC), summing to 86 s.", "BoltzTraP2, band interpolation and Boltzmann transport (6 atoms, 14 bands, 310 irreducible k-points): 8 s on 4 vCPUs (Intel Xeon).", "BoltzTraP2, band interpolation and search for valleys (6 atoms, 14 bands, 310 irreducible k-points): 4 s on 4 vCPUs (Intel Xeon).", "Together these used 27 vCPU-minutes."]}}